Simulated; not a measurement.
{"formula": "Fe2Mo3O8", "space_group": "P6_3mc", "property": "relaxed structure and ground state", "method": {"name": "vdW-DF-cx", "program": "VASP 6.6.1", "in_general": "The crystal is relaxed with density functional theory in VASP, a plane-wave PAW code, using vdW-DF-cx, a nonlocal van der Waals functional, with spin. DFT starts from a learned potential's guess (PET-MAD or PET-OMat) where that lies near the starting structure, and from the starting structure too where the guess goes far. A few collinear magnetic orders are tried wherever a moment survives, and the relaxation keeps the starting symmetry unless such an order lowers it. All this is at 0 K, for perfectly ordered crystals, without zero-point energy, spin–orbit coupling or a Hubbard U. VASP gives the energies, forces and stresses, and our own optimiser moves the atoms and the cell, with the stress corrected for the finite cutoff.", "caveats": ["This functional's exchange is a GGA's, which makes a magnetic insulator's gap far too narrow, or closes it. In our test rev-vdW-DF2 gave NiCl₂ 1.0 eV, where HSE06 gave 4.2.", "The ground state's runs didn't search the filling of the open d or f shell, so a state of lower energy, perhaps with a gap, may have been missed."]}, "notes": ["This functional's exchange is a GGA's, which makes a magnetic insulator's gap far too narrow, or closes it. In our test rev-vdW-DF2 gave NiCl₂ 1.0 eV, where HSE06 gave 4.2."], "structure": {"cell": {"a": 5.766, "c": 9.806}, "sites": [["Fe", "2b", "1/3", "2/3", 0], ["Fe", "2b", "1/3", "2/3", 0.4271], ["Mo", "6c", 0.1454, 0.8546, 0.6966], ["O", "2a", 0, 0, 0.0531], ["O", "2b", "1/3", "2/3", 0.8011], ["O", "6c", 0.1694, 0.8306, 0.3167], ["O", "6c", 0.4899, 0.5101, 0.5772]], "relaxed_in": "vdW-DF-cx", "starting_structure": "a measured one from the Crystallography Open Database", "before_relaxation": {"space_group": "P6_3mc", "cell": {"a": 5.781, "c": 10.06}, "sites": [["Fe", "2b", "1/3", "2/3", 0], ["Fe", "2b", "1/3", "2/3", 0.4384], ["Mo", "6c", 0.146, 0.854, 0.7004], ["O", "2a", 0, 0, 0.0581], ["O", "2b", "1/3", "2/3", 0.8018], ["O", "6c", 0.1665, 0.8335, 0.3152], ["O", "6c", 0.4872, 0.5128, 0.5859]]}}, "values": {"volume_Å3_per_atom": 10.86, "density_g_per_cm3": 6.21, "formation_energy_eV_per_atom": -1.74, "band_gap_eV": 0.0, "magnetic_order": "antiferromagnetic", "net_spin_moment_μB_per_formula_unit": 0.0, "largest_atomic_spin_moment_μB": 3.27}, "measured": ["Measured at an unlisted temperature: a = 5.781 Å and c = 10.060 Å (Kanazawa and Sasaki, Acta Crystallographica C, 1986; COD 9007714). The relaxed volume is 3.0% smaller. In the measured cell, the relaxed fractional coordinates put every atom within 0.08 Å of its measured place."], "notes_on_the_results": {"notes": ["Relaxed Fe₂Mo₃O₈: space group P6_3mc, 26 atoms in the primitive cell, 10.86 Å³ per atom, 6.21 g/cm³", "Neighbours: Fe1 has 4 O (3 at 1.92 and 1 at 1.95 Å) [FeO₄ tetrahedron, angles 106 to 113°]. Fe2 has 6 O (3 at 1.96 and 3 at 2.15 Å) [FeO₆ octahedron, angles 78 to 94°]. Mo has 6 O at 1.97 to 2.14 Å and 2 Mo at 2.51 Å [MoO₆ octahedron, angles 79 to 101°]. O1 has 3 Mo at 2.02 Å. O2 has 1 Fe at 1.95 Å and 3 Mo at 2.14 Å. O3 has 1 Fe at 1.96 Å and 2 Mo at 1.97 Å. O4 has 2 Fe at 1.92 and 2.15 Å and 2 Mo at 2.10 Å. The shortest Fe–Mo distance is 3.24 Å and Fe–Fe 3.40 Å.", "DFT ends in this structure both from the starting structure and from a learned potential's guess.", "Formation energy: −1.740 eV per atom, from ferromagnetic bcc Fe (space group Im-3m), bcc Mo (space group Im-3m) and O₂ molecules.", "Magnetism: antiferromagnetic, with no net moment. Spins are opposed in all of the Fe1–Fe2 pairs at 3.40 Å and in none at 4.19 Å. The spins form alternating (100) layers, 1.7 to 3.3 Å apart. The moments within atomic spheres, whose radii are about 0.4 of each atom's shortest bond and so grow with it, are Fe1 ±3.22, Fe2 ±3.27, Mo ±0.07, O2 ±0.06, O3 ±0.04, O4 ±0.05 μB.", "This is the lowest state found from 17 collinear starts. On the structure relaxed from parallel spins, rougher runs with fewer k-points give the states these energies in meV per Fe, by the share of pairs that are opposed: this order (all of Fe1–Fe2 at 3.39 Å, none at 4.25 Å and all of Fe1–Fe1 at 5.95 Å), −3.9; parallel, 0; half of Fe1–Fe2 at 3.39 Å, half at 4.25 Å and none of Fe1–Fe1 at 5.95 Å, +1.5. With each relaxed and with the full k-points, this state lies 13.2 meV per Fe below parallel spins. The list leaves out further states, from +1.8 up.", "The Fe ions lie on a symmetry axis with their d level partly filled. Uniform strains that split it led to no clearly lower state, but no run started from a Jahn–Teller distortion that alternates from ion to ion. So vdW-DF-cx could have missed a gap that needs such a distortion, or an order of the orbitals or charges.", "Band gap (vdW-DF-cx): none, or under 0.05 eV, as the valence and conduction bands touch or nearly do. The density of states at the Fermi level, averaged over about 0.1 eV, is 0.82 per eV per atom."]}, "run_times": {"this_calculation": ["VASP, vdW-DF-cx single point, 29 runs: from 2.0 min (26 atoms, 75 k-points, light settings) to 88 min (52 atoms, 72 k-points, spin-polarised, light settings) on 32 vCPUs, summing to 6.2 h.", "The learned potential PET-OMat, finite-difference Hessian to precondition DFT's relaxation, 12 runs (26 atoms): 9 to 16 s each on 4 vCPUs, summing to 2.5 min.", "VASP, vdW-DF-cx relaxation, 13 runs (26 atoms, spin-polarised): from 14 min (81 k-points, 6 steps) to 2.8 h (81 k-points, 18 steps) on 32 vCPUs, summing to 12 h.", "VASP, vdW-DF-cx single point with band energies (26 atoms, 196 k-points, bands at 78 k-points, spin-polarised): 21 min on 32 vCPUs (AMD EPYC).", "Together these used 594 vCPU-hours."]}}